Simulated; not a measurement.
{"material": "amorphous PrYO₃ on Ge", "family": "amorphous insulators on silicon, germanium and other cubic channels", "design": {"channel": "Ge", "host": "Y", "guest": "Pr", "share": 0.5, "nitrogen": 0}, "what": "band alignment of amorphous PrYO₃ and Ge(001), as the mean of 10 stacks", "method": "A stack is periodic, with two abrupt interfaces on Ge(001), and has no native oxide, interlayer, hydrogen or fixed charge. The insulator has just enough extra anions to take the electrons of the faces' cut bonds. The insulator was melted and quenched between the faces by the learned potential PET-MAD, with every mass set to 25 u, under restraints that keep the channel whole, its back bonds free of anions, the anions apart and the film unpolarised. Then r²SCAN relaxed it for up to about eight steps at one k-point, with the channel's inner planes held, and lined up the two sides by the potentials at their atoms. The insulator's edges are medians over 6 cells of the glass alone, which PET-MAD quenched and r²SCAN relaxed. They are from PBE0 with 1/ε∞ of exact exchange, in one snapshot of PET-MAD's zero-point and 300 K vibrations. The channel's edges are HSE06's at r²SCAN's lattice, with the valence edge raised as spin–orbit coupling raises r²SCAN's. The code is our DFT code, but for the channel's lattice and spin–orbit shift and the glass's ε∞, which are VASP's. The optical permittivity is from r²SCAN in VASP.", "check_against_measurements": {"summary": "This method failed its check, against internal photoemission from one group on 12 channels and photoemission from seven groups on silicon. Between channels, a change in the insulator's conduction edge over the channel's valence edge was 0.68 eV off (root mean square), where 0.5 was allowed and predicting no change gives 0.70. A change of insulator was 0.69 eV off for electrons, against 0.64, and 0.87 for holes, against 0.92. Without silica, both were about twice as far off as predicting no change. Against internal photoemission, the conduction edges of insulators other than silica lay 0.5 eV too low on silicon, on average, and 0.5 eV too high on germanium. Barriers for holes were 0.7 eV too high on average, and Al₂O₃'s and HfO₂'s on silicon 0.9 to 2.3 eV too high. Nine of the alloy channels weren't compared, SiGe among them. The channel's gap, which the barrier for electrons subtracts, is unchecked, as are the density, the permittivity and the bonds.", "properties": {}}, "known_limit": "Where our DFT code holds a lanthanide's 4f shell in the core, it uses pslibrary's PAW files with an added f projector. That projector was set by agreement with VASP, so a repeat in VASP isn't wholly independent.", "caveats": ["The potential feels no long-range field, and it sets where the ions near the interface end up, and so the interface's dipole. Melting eight pairs again in r²SCAN moved their mean barriers by up to 0.7 eV, and the standard errors leave that out.", "A stack has a gap if r²SCAN gives it over 0.3 eV at its one k-point. The others are averaged in, and the mean is unsound if they are the majority.", "The learned potential treated Pr as La. DFT has Pr with its 4f shell in the core, so the edges leave out any 4f levels.", "By our own rule, a cell is partly crystallised if its cations' strongest Bragg peak is over half a perfect crystal's. Glassy ones have 0.15 to 0.4 of it, and some lie between.", "The hybrid's gaps of these glasses can miss those of real films by about 2 eV either way. Silica's is 9.9 eV against a measured 8.9 (Afanas'ev and Stesmans, 2000)."], "percent_of_stacks_with_a_gap": 90.0, "channel_gap_ev": 0.618, "values": {"electron_barrier_ev": 2.658, "hole_barrier_ev": 2.106, "insulator_gap_ev": 5.383, "density_g_cm3": 5.571, "optical_permittivity": 3.92}, "standard_errors_of_sampling": {"electron_barrier_ev": 0.145, "hole_barrier_ev": 0.111, "insulator_gap_ev": 0.113, "density_g_cm3": 0.073, "optical_permittivity": 0.051}, "standard_deviation_between_stacks_ev": 0.319, "with_the_glass_edges_from": {"r2scan": {"electron_barrier_ev": 2.115, "hole_barrier_ev": 1.087}, "hse06": {"electron_barrier_ev": 2.397, "hole_barrier_ev": 1.777}, "dielectric_dependent_pbe0_at_rest": {"electron_barrier_ev": 2.753, "hole_barrier_ev": 2.186}}, "partly_crystallised_but_counted_with_the_rest": {"stacks": "0 of 10", "cells_of_the_glass": "2 of 6"}, "definitions": "The barrier for holes is the channel's valence edge less the insulator's, and that for electrons is the insulator's conduction edge less the channel's. By our own rule, the glass's valence edge passes over one filled level for every 20 anions, which in oxides usually puts it 0.2 to 0.7 eV under the highest, and with nitrogen can put it further. Its conduction edge passes over up to as many empty levels that are spread over fewer than ten atoms.", "run_times": ["r²SCAN and HSE06 on the channel's crystal in our DFT code (8 atoms): 44 s on 16 vCPUs (Intel Xeon).", "melt, quench and vibrations of the glass with PET-MAD, 6 runs (95 atoms): 1,879 to 1,915 s each on 4 vCPUs (AMD EPYC).", "r²SCAN relaxation of the glass in our DFT code, 6 runs (95 atoms): 164 to 748 s each on 16 vCPUs (AMD EPYC, Intel Xeon).", "levels of the glass in our DFT code, once with HSE06 and twice with dielectric-dependent PBE0, 6 runs (95 atoms): 259 to 414 s each on 16 vCPUs (AMD EPYC).", "melt and quench of the insulator on the channel with PET-MAD, 10 runs (219 atoms): 438 to 1,446 s each on 16 vCPUs (AMD EPYC, Intel Xeon).", "r²SCAN relaxation of the stack in our DFT code, 10 runs (219 atoms): 310 to 546 s each on 16 vCPUs (AMD EPYC, Intel Xeon)."]}